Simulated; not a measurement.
{"material": "amorphous Ta₆₀Zr₄₀ oxide", "family": "optical oxide films and glasses", "design": {"base": "Ta", "second": "Zr", "second_percent": 40, "third": null, "third_percent": 0, "fourth": null, "fourth_percent": 0}, "nominal_atomic_percent": {"O": 69.7, "Ta": 18.18, "Zr": 12.12}, "method": "One cell of this glass, which learned potentials quenched from the melt and DFT then relaxed. One cell's values scatter about the glass's. Springs kept the hot anions from pairing. So fast a quench leaves more disorder than a real glass has, and the composition may really crystallise or unmix. VASP then calculated the cells in r²SCAN+rVV10 at one k-point, without spin. A cell counts as relaxed if no force is over 0.15 eV/Å. A learned potential proposes how the ions follow a strain or a field, and directions in which it slides are pinned. That can leave one cell's modulus a fifth too high. The moduli are Voigt's averages, an upper bound. Neighbours are counted within 1.32 times the cation's usual distance to its three nearest anions, and their means are over the cations. The mean bond length averages each kind of bond's median. The formation energy is from the elements' crystals and molecules, whose runs had their own cutoff and k-meshes, with no correction. The electrons' responses are plain r²SCAN's. The spectrum is of independent electrons on a finer mesh, with the empty bands raised by HSE06's shift. Tauc's line is fitted where α is 30,000 to 200,000 per cm, and no gap is given where it ends well below the cells' lowest transitions. The index is at 633 nm, from ε∞ in a finite field, with that spectrum's dispersion.", "check_against_measurements": {"summary": "Against measurements on dense films and bulk glasses of oxides and oxynitrides, this method's mean error, and its root-mean-square error in a change, were: density 1% low and 5% (45 cases); Young's modulus 18% low and 21% (29 cases); index 1% high and 3% (34 cases); dielectric constant κ 3% low and 37% (76 cases); Tauc gap 13% low and 23% (31 cases, and 1 with no value). Over amorphous materials of all sorts, they were 1% high and 2% for 50 bond lengths, and 1% high and 13% for 53 coordination numbers. No formation energy or thermal conductivity was compared.", "properties": {"density": {"bar": "met", "least_change_taken_as_resolved": "12%"}, "Young's modulus": {"bar": "missed, with an error in a change of 21% (23% among films), against a bar of 11% and 64% for predicting no change", "least_change_taken_as_resolved": "26%"}, "refractive index": {"bar": "missed, with an error in a change of 4.1% among films, against a bar of 3.5% and 19% for predicting no change", "least_change_taken_as_resolved": "7%"}, "dielectric constant κ": {"bar": "missed, with an error in a change of 37% (45% among films), against a bar of 15% and 90% for predicting no change", "least_change_taken_as_resolved": "57%"}, "Tauc gap": {"bar": "missed, with an error in a change of 23%, against a bar of 9% and 39% for predicting no change", "least_change_taken_as_resolved": "26%"}, "mean bond length": {"bar": "missed, with an error in a change of 2.7% among films, against a bar of 2% and 22% for predicting no change", "least_change_taken_as_resolved": "4%"}, "mean coordination number": {"bar": "missed, with an error in a change of 13% (15% among films), against a bar of 10% and 69% for predicting no change", "least_change_taken_as_resolved": "17%"}}}, "known_limit": "In the comparison with measurements, five of nine films with much La or Zr had a calculated κ of 1.6 to 1.8 times the measured one, though two of LaLuO₃ had a third too little. So a rise in κ that comes from adding either may not be real.", "atoms_in_the_cell": {"O": 69, "Ta": 18, "Zr": 12}, "density_g_per_cm3": 6.962, "youngs_modulus_gpa": 130.065, "mean_coordination": 6.4, "mean_bond_length_angstrom": 2.058, "formation_energy_ev_per_atom": -3.286, "bulk_modulus_gpa": 105.04, "shear_modulus_gpa": 50.271, "failures": [], "structure_from_the_learned_potential": {"cubic_cell_side_angstrom": 10.961, "positions_angstrom": {"O": [[3.202, 6.767, 1.31], [0.994, 7.827, 2.009], [8.012, 0.215, 5.445], [10.056, 8.472, 9.355], [7.487, 9.255, 3.592], [6.097, 9.645, 8.062], [6.683, 10.909, 1.67], [1.477, 1.041, 5.335], [6.909, 7.895, 10.629], [3.742, 7.668, 3.698], [2.059, 9.564, 0.365], [1.314, 4.632, 2.319], [3.675, 9.9, 6.933], [3.676, 2.16, 0.073], [3.734, 9.386, 9.405], [8.091, 6.787, 2.492], [4.581, 7.645, 6.205], [5.978, 2.155, 1.22], [0.103, 2.698, 10.043], [5.312, 0.281, 10.064], [4.262, 3.608, 9.071], [6.927, 4.903, 8.232], [4.999, 6.853, 8.573], [1.096, 7.308, 10.373], [2.006, 9.999, 3.466], [7.043, 8.237, 5.826], [10.026, 1.899, 4.477], [10.447, 5.446, 9.138], [4.951, 10.402, 3.996], [5.313, 5.368, 10.911], [7.973, 5.278, 10.674], [7.44, 2.868, 6.589], [6.033, 6.367, 4.357], [7.62, 7.164, 8.242], [5.105, 4.543, 6.543], [9.685, 7.867, 4.516], [4.053, 10.628, 1.503], [6.443, 1.801, 3.988], [10.449, 0.061, 10.136], [3.895, 4.152, 1.676], [10.19, 3.806, 6.238], [8.765, 1.838, 0.06], [1.989, 4.601, 10.509], [5.249, 1.562, 7.209], [10.243, 6.648, 7.003], [1.784, 3.044, 7.599], [10.488, 1.34, 7.378], [6.392, 4.742, 2.535], [9.435, 8.524, 1.299], [1.962, 7.515, 7.835], [5.607, 8.006, 2.174], [10.029, 3.293, 1.618], [0.925, 1.994, 2.693], [6.444, 2.701, 9.824], [3.088, 0.872, 8.888], [3.732, 1.933, 3.204], [7.871, 10.107, 10.741], [7.914, 0.623, 8.83], [9.021, 9.409, 7.137], [10.534, 5.802, 0.906], [8.432, 3.542, 3.798], [10.822, 10.707, 1.877], [1.218, 3.59, 4.627], [9.927, 5.368, 3.652], [1.696, 1.09, 0.035], [7.893, 5.503, 5.745], [3.658, 4.868, 4.066], [10.307, 10.249, 4.618], [9.026, 3.339, 8.797]], "Ta": [[0.649, 0.236, 3.782], [5.732, 3.363, 7.769], [5.259, 0.848, 2.843], [9.562, 1.492, 9.003], [0.662, 2.487, 6.264], [8.671, 9.28, 5.286], [5.05, 3.43, 0.049], [3.276, 10.941, 10.725], [7.67, 5.412, 3.712], [0.166, 7.134, 8.547], [3.735, 8.16, 7.862], [1.543, 5.952, 0.736], [2.753, 3.584, 3.171], [7.022, 0.914, 10.861], [10.51, 3.565, 3.447], [7.992, 2.002, 5.049], [4.714, 10.959, 8.085], [6.61, 6.269, 9.822]], "Zr": [[10.849, 1.459, 0.859], [6.21, 6.418, 6.662], [10.147, 7.189, 2.729], [9.075, 4.95, 7.364], [2.961, 8.746, 2.234], [5.601, 8.507, 4.335], [2.211, 2.729, 9.589], [7.376, 8.876, 1.538], [7.916, 9.184, 8.79], [4.717, 5.969, 2.609], [0.021, 9.208, 0.208], [9.659, 4.302, 10.718]]}}, "structure_relaxed_by_dft": {"cubic_cell_side_angstrom": 10.917, "positions_angstrom": {"O": [[3.205, 6.763, 1.276], [1.007, 7.788, 1.983], [8.01, 0.213, 5.443], [9.987, 8.426, 9.33], [7.461, 9.219, 3.596], [6.054, 9.582, 8.022], [6.694, 10.888, 1.69], [1.509, 1.045, 5.313], [6.879, 7.874, 10.592], [3.718, 7.613, 3.691], [2.062, 9.544, 0.384], [1.296, 4.655, 2.33], [3.638, 9.855, 6.884], [3.677, 2.13, 0.066], [3.699, 9.355, 9.355], [8.046, 6.779, 2.466], [4.555, 7.609, 6.174], [5.954, 2.154, 1.221], [0.089, 2.677, 9.994], [5.295, 0.275, 10.009], [4.235, 3.62, 9.056], [6.896, 4.886, 8.204], [4.967, 6.818, 8.548], [1.089, 7.292, 10.31], [2.033, 9.959, 3.445], [7.02, 8.188, 5.818], [10.007, 1.854, 4.421], [10.39, 5.416, 9.087], [4.921, 10.359, 4.006], [5.283, 5.381, 10.904], [7.93, 5.24, 10.652], [7.427, 2.865, 6.606], [6.005, 6.344, 4.319], [7.592, 7.13, 8.218], [5.082, 4.523, 6.513], [9.641, 7.802, 4.515], [4.073, 10.608, 1.491], [6.441, 1.794, 4.001], [10.417, 0.053, 10.093], [3.835, 4.137, 1.648], [10.108, 3.751, 6.16], [8.736, 1.838, 0.062], [1.952, 4.581, 10.473], [5.217, 1.56, 7.146], [10.167, 6.603, 6.95], [1.778, 3.059, 7.568], [10.442, 1.311, 7.324], [6.361, 4.699, 2.503], [9.407, 8.505, 1.3], [1.938, 7.457, 7.778], [5.547, 8.01, 2.159], [9.994, 3.295, 1.613], [0.957, 2.012, 2.678], [6.41, 2.696, 9.779], [3.076, 0.88, 8.836], [3.739, 1.933, 3.196], [7.849, 10.069, 10.717], [7.867, 0.615, 8.808], [8.999, 9.377, 7.127], [10.475, 5.804, 0.901], [8.405, 3.515, 3.784], [10.79, 10.67, 1.885], [1.213, 3.595, 4.622], [9.851, 5.354, 3.631], [1.688, 1.1, 0.035], [7.841, 5.458, 5.709], [3.651, 4.842, 4.055], [10.302, 10.171, 4.614], [8.985, 3.311, 8.761]], "Ta": [[0.663, 0.225, 3.761], [5.704, 3.338, 7.748], [5.266, 0.843, 2.845], [9.534, 1.47, 8.957], [0.669, 2.468, 6.234], [8.644, 9.229, 5.272], [5.023, 3.438, 0.07], [3.277, 10.914, 10.675], [7.636, 5.387, 3.682], [0.142, 7.104, 8.485], [3.705, 8.109, 7.827], [1.531, 5.951, 0.743], [2.73, 3.559, 3.166], [6.994, 0.922, 10.82], [10.47, 3.564, 3.445], [7.997, 2.0, 5.056], [4.686, 10.909, 8.025], [6.585, 6.245, 9.786]], "Zr": [[10.804, 1.461, 0.863], [6.181, 6.386, 6.637], [10.116, 7.17, 2.713], [9.018, 4.901, 7.33], [3.013, 8.729, 2.213], [5.561, 8.467, 4.343], [2.2, 2.728, 9.551], [7.347, 8.842, 1.54], [7.882, 9.153, 8.769], [4.685, 5.939, 2.589], [0.035, 9.155, 0.194], [9.626, 4.286, 10.676]]}}, "run_times": ["melt and quench on the learned potential PET-MAD-S 1.6 (with VASP's single points, to correct its pressure), 6 runs (99 atoms): 5,823 to 7,791 s each on 4 vCPUs (AMD EPYC, Intel Xeon).", "r²SCAN+rVV10 relaxation in VASP, 6 runs (99 atoms): 301 to 1,187 s each on 16 vCPUs (AMD EPYC, Intel Xeon).", "r²SCAN response to a field in VASP, 4 runs (99 atoms): 1,424 to 2,601 s each on 16 vCPUs (AMD EPYC, Intel Xeon).", "r²SCAN+rVV10 force constants in VASP, 4 runs (99 atoms): 466 to 764 s each on 16 vCPUs (AMD EPYC, Intel Xeon).", "r²SCAN+rVV10 elastic constants in VASP, 6 runs (99 atoms): 778 to 1,481 s each on 16 vCPUs (AMD EPYC).", "HSE06 levels in VASP, 4 runs (99 atoms): 163 to 409 s each on 16 vCPUs (AMD EPYC, Intel Xeon).", "r²SCAN optical spectrum in VASP, 4 runs (99 atoms): 481 to 1,045 s each on 16 vCPUs (AMD EPYC, Intel Xeon)."]}